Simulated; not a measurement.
{"formula": "Ge2ON2", "space_group": "Cmc2_1", "property": "quasiparticle band gap", "method": {"name": "G₀W₀ from r²SCAN, without phonons or spin–orbit coupling, but for the values that name the coupling", "program": "our DFT code", "known_error": "In our tests on 25 oxides such as SnO₂, CaO and LaAlO₃, G₀W₀ from r²SCAN missed 12 measured band gaps by 0.4 eV on average, either way, and lay 0.3 above 13 edges of absorption."}, "notes": ["For the gap with spin–orbit coupling, each band edge is moved as the coupling moves it in r²SCAN.", "Excitons absorb light below this gap: by some tens of meV in a covalent semiconductor, by up to several tenths of an eV in an oxide, and by 1 to 4 eV where molecular ions or separate groups, such as NO₂⁻ or VO₄³⁻, hold them.", "Our DFT code gives the quasiparticle levels, and our own scripts extrapolate them in plane waves and k-points and interpolate them onto a denser mesh of k-points.", "Coordinates of k are in the reciprocal axes of the conventional cell."], "caution": "The crystal's structure or ground state is in some doubt; see the notes after the results.", "structure": {"cell": {"a": 9.33, "b": 5.775, "c": 5.124}, "sites": [["Ge", "8b", 0.1751, 0.1542, 0], ["O", "4a", 0, 0.2404, 0.0817], ["N", "8b", 0.2083, 0.1283, 0.6508]], "relaxed_in": "r²SCAN", "starting_structure": "a measured one from the Crystallography Open Database"}, "values": {"band_gap_eV": 5.04, "gap_type": "indirect", "valence_top_at": "near k = (1, 0.07, 0)", "conduction_bottom_at": "Γ", "least_direct_gap_eV": 5.18, "least_direct_gap_at": "Γ", "numerical_error_eV": 0.06, "quasiparticle_weight_at_valence_top": 0.79, "quasiparticle_weight_at_conduction_bottom": 0.83, "gap_between_the_same_states_in_r²SCAN_eV": 3.39, "gap_between_the_same_states_with_bare_exchange_eV": 11.9, "band_gap_with_spin_orbit_eV": 5.03, "least_direct_gap_with_spin_orbit_eV": 5.18}, "ground_state": {"method": "r²SCAN", "program": "our DFT code", "energy_above_hull_meV_per_atom": 4, "band_gap_eV": 3.39, "magnetic_order": "none"}, "notes_on_the_results": {"notes": ["On 48 k-points, with the screening and the empty bands cut off at 100 eV, G₀W₀'s gap is an unconverged 4.96 eV. Extrapolating the mesh, from 32 and 48 points, changes that by −0.03 eV. Extrapolating the basis, by runs with harder PAW files and cutoffs of up to 260 eV on a coarser mesh, and by a remainder that is fitted to higher cutoffs in small cells, changes it by +0.11 eV. An edge lies between the mesh's points, where the correction is interpolated. The numerical error is about ±0.06 eV, mostly from the basis.", "Spin–orbit coupling changes r²SCAN's gap by under 0.02 eV.", "The remaining notes are on the crystal's structure and ground state.", "Only estimates put some other structures of this formula higher, so one may still be lower. They rest partly on a stored DFT result in VASP's r²SCAN, shifted by a fit to the scale of our DFT code's r²SCAN, and partly on structures that a learned potential relaxed, and DFT didn't."]}, "run_times": {"this_property": ["Our DFT code, G₀W₀@r²SCAN quasiparticle energies with their ground state, 6 runs (10 atoms): from 6 s (4 k-points, 357 bands, 100 eV screening cutoff) to 37 s (48 k-points, 357 bands, 100 eV screening cutoff) on 4 vCPUs (AMD EPYC), summing to 2.2 min.", "Our DFT code, r²SCAN single point with band energies, 2 runs (10 atoms, 72 k-points): 5 s (bands at 2 k-points) and 7 s (bands at 17 k-points) on 4 vCPUs (AMD EPYC).", "Our DFT code, r²SCAN+SOC single point with band energies (10 atoms, 72 k-points, with a search for the band edges over many further k-points): 10 s on 16 vCPUs (AMD EPYC).", "Together these used 12 vCPU-minutes."]}}